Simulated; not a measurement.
{"material": "amorphous Sn₃₉Al₃₁Ga₃₀ oxide", "nominal_atomic_percent": {"Al": 11.5, "Ga": 11.13, "O": 62.89, "Sn": 14.47}, "how_its_cells_were_made": "The learned potential PET-MAD-S 1.6 cooled 6 melts of about 98 atoms (starting temperature 3300 to 3800 K) at 72 to 83 K/ps, with its pressure corrected to DFT's, to 45% of their starting temperature, and then to 300 K in a few ps. VASP, in r²SCAN+rVV10 without spin, then relaxed each glass's atoms and volume at 0 K. Springs kept the hot anions from pairing. So fast a quench leaves more disorder than a real glass has, and the composition may really crystallise or unmix.", "cell": "Number 6 of 6. One cell's values scatter about the glass's.", "atoms_in_the_cell": {"Al": 11, "Ga": 11, "O": 63, "Sn": 15}, "structure": {"method": "A learned potential's quench, last relaxed in r²SCAN+rVV10 by our DFT code.", "cubic_cell_side_angstrom": 10.511, "positions_angstrom": {"Al": [[9.95, 4.93, 1.21], [5.66, 8.71, 1.85], [0.85, 7.06, 9.61], [7.45, 6.77, 0.42], [1.82, 2.04, 8.43], [6.63, 6.02, 3.9], [8.86, 6.98, 8.1], [5.24, 5.26, 9.25], [8.2, 9.8, 1.0], [7.41, 2.34, 2.65], [5.97, 5.31, 6.51]], "Ga": [[5.47, 0.3, 4.46], [2.44, 4.63, 10.45], [7.01, 2.77, 5.8], [4.92, 2.66, 7.83], [4.86, 5.82, 1.88], [5.34, 2.1, 0.24], [3.14, 6.46, 7.55], [9.15, 5.03, 5.03], [0.82, 5.03, 7.02], [9.49, 7.45, 2.84], [0.51, 3.0, 3.37]], "O": [[8.4, 6.31, 3.91], [5.86, 6.71, 5.34], [0.91, 7.43, 2.73], [8.5, 2.76, 6.99], [9.49, 9.17, 1.96], [0.91, 5.72, 0.25], [0.41, 5.59, 5.27], [7.3, 4.64, 5.42], [9.72, 3.88, 10.2], [0.31, 8.95, 6.89], [0.44, 4.77, 2.7], [5.89, 5.92, 0.26], [0.79, 0.86, 7.56], [2.05, 2.62, 2.33], [8.08, 6.13, 9.41], [5.1, 3.73, 6.24], [8.92, 6.39, 1.35], [2.65, 7.15, 5.52], [7.76, 2.27, 9.56], [6.9, 1.81, 4.26], [5.61, 10.07, 2.83], [1.3, 6.47, 8.05], [9.37, 5.42, 7.32], [6.1, 7.16, 2.58], [1.82, 8.36, 10.18], [10.36, 1.48, 2.37], [9.83, 8.54, 4.34], [1.72, 10.09, 1.88], [3.05, 4.41, 4.02], [4.27, 8.74, 0.66], [3.25, 2.08, 7.34], [9.89, 7.98, 9.18], [2.69, 4.76, 6.77], [7.05, 8.52, 0.71], [3.37, 6.87, 2.55], [9.64, 0.54, 4.96], [3.49, 5.68, 9.36], [7.94, 7.86, 6.93], [8.66, 3.45, 1.92], [8.56, 10.22, 9.85], [1.37, 2.43, 5.03], [1.84, 10.06, 4.44], [8.75, 0.07, 7.44], [5.08, 6.45, 7.65], [0.59, 3.29, 7.62], [7.86, 0.91, 1.59], [4.91, 3.4, 9.49], [6.91, 9.69, 5.36], [5.57, 4.77, 3.25], [4.35, 9.63, 5.63], [3.95, 1.48, 1.25], [2.67, 0.48, 9.45], [3.71, 4.48, 1.27], [9.52, 3.26, 4.61], [6.17, 1.52, 7.12], [5.97, 2.81, 1.77], [5.54, 0.58, 9.77], [3.22, 8.5, 7.8], [2.0, 2.93, 9.97], [6.58, 4.59, 8.08], [4.22, 1.88, 4.35], [5.87, 9.25, 8.25], [0.23, 0.94, 10.21]], "Sn": [[4.06, 3.05, 2.68], [2.27, 9.05, 6.03], [1.88, 6.04, 3.91], [10.33, 9.97, 8.68], [2.38, 8.27, 1.54], [9.22, 2.03, 0.53], [0.19, 10.22, 3.35], [3.15, 3.16, 5.6], [8.45, 4.05, 8.61], [8.88, 9.35, 5.84], [10.24, 2.04, 6.18], [4.08, 9.59, 9.32], [5.78, 8.39, 6.43], [7.14, 0.46, 8.56], [2.02, 1.29, 0.81]]}}, "density": {"method": "The volume that VASP's r²SCAN+rVV10 gave after the learned potential's quench.", "known_error": "It was 4% from the measured density (root mean square) in 45 oxide glasses and dense films.", "g_per_cm3": 5.51}, "thermal_conductivity": {"method": "Calculated by the harmonic theory of Allen and Feldman, in r²SCAN+rVV10 without spin, by our plane-wave PAW DFT code. That relaxed the cell's atoms again at its volume, to 0.003 eV/Å, and found its force constants by perturbation theory, at 500 eV and Γ. They were interpolated to 4×4×4 wavevectors, with the long-ranged forces of the Born charges. A mode's diffusivity sums its couplings to the others by the heat flux, and we gave that sum's delta function a Gaussian's standard deviation of 1.2 meV, which is four spacings of the lower half of the modes. The modes have Bose–Einstein statistics, and the structure is frozen at every temperature. Anharmonicity, the long free paths of sound waves, any electrons' heat and a film's interfaces are left out.", "known_error": "It usually reads low, and it failed its check on films. For about 55 bulk oxide glasses at room temperature, it gave a median 0.8 of the measured value, and 0.65 to 1.1 for eight in ten. About a quarter of those were measured as diffusivities, which we multiplied by our own heat capacities. For 19 oxide and nitride films the median was 0.8 too, but that range was 0.5 to 1.6, and it predicted the changes between one laboratory's films no better than assuming none. In–Zn and In–Ga–Zn oxides read 0.45 to 0.75, and no oxide of Hf or Zr could be checked. Other temperatures are nearly unchecked, and the cold values can be much lower still, as Si₃N₄'s was at 100 K.", "at_300_k_w_per_m_k": 0.97, "along_x_y_and_z_at_300_k_w_per_m_k": [1.01, 0.869, 1.03], "by_temperature_w_per_m_k": {"100 K": 0.475, "150 K": 0.665, "200 K": 0.801, "250 K": 0.899, "300 K": 0.97, "400 K": 1.06, "500 K": 1.11, "600 K": 1.14}}, "dielectric_response": {"method": "Perturbation theory in r²SCAN+rVV10 by our DFT code, on a shifted 2×2×2 mesh, with the ions' part from the harmonic modes at Γ. One soft mode can dominate that part in a cell.", "known_error": "These weren't themselves checked against measurements. In 356 oxide cells both constants were a median 2% above those of a method in VASP, whose static constant erred by about 25% against measured oxides. That one was 1.6 to 1.8 times too high for five of nine films with much La or Zr, and only 0.4 to 0.6 of the four highest measured constants, those of Nb₂O₅, SrTa₂O₆, LaLuO₃ and a bismuth borate.", "electronic_dielectric_constant": 3.78, "static_dielectric_constant": 12.6, "mean_born_charges_e": {"Al": 2.91, "Ga": 3.04, "O": -2.01, "Sn": 4.07}}, "run_times": ["r²SCAN+rVV10 relaxation, perturbation theory with a field and Allen–Feldman sums in our DFT code (100 atoms): 500 s on 16 vCPUs (AMD EPYC)."]}